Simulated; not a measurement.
{"formula": "Rb2BiWO4(PO4)", "space_group": "Ibca", "property": "elastic stiffness", "method": {"name": "r²SCAN, from the stresses under strains of about 1% with the atoms relaxed, at 0 K", "program": "dft", "known_error": "In our tests of r²SCAN on semiconductors and insulators without moments, the bulk modulus was typically 6% from the measured one (167 crystals), and the shear modulus 4%, mostly too high (57)."}, "notes": ["The constants are the independent ones, in Voigt's notation, with x along a and y in the plane of a and b.", "The first three moduli are a polycrystal's, as Hill's means of Reuss's and Voigt's bounds, and they give the sound speeds and the Debye temperature. The hydrostatic bulk modulus is a single crystal's, in the limit of zero pressure. The minimum conductivity is Cahill's estimate of what vibrations alone would carry in the same solid fully disordered, at high temperature, and isn't the crystal's.", "An elastically stable crystal can still have unstable vibrations.", "The values leave out spin–orbit coupling.", "The remaining notes are on the crystal's structure and ground state.", "With spin–orbit coupling a gap in r²SCAN is usually too narrow, so it needn't be nearer the real one than the gap without."], "caution": "Some of these results are doubtful; see the notes after them.", "values": {"bulk_modulus_GPa": 50.9, "shear_modulus_GPa": 19.8, "young_modulus_GPa": 52.5, "poisson_ratio": 0.33, "elastically_stable": true, "elastic_constants_GPa": {"C11": 110, "C12": 38.1, "C13": 22.9, "C22": 111, "C23": 22.3, "C33": 80.3, "C44": 11.0, "C55": 8.6, "C66": 24.0}, "density_g_per_cm3": 5.26, "hydrostatic_bulk_modulus_GPa": 49.9, "bulk_modulus_bounds_GPa": [49.9, 51.9], "shear_modulus_bounds_GPa": [16.3, 23.2], "universal_anisotropy_index": 2.2, "bulk_over_shear_modulus": 2.57, "young_moduli_along_x_y_z_GPa": [93.5, 94.9, 73.4], "linear_compressibilities_along_x_y_z_per_TPa": [5.3, 5.29, 9.47], "longitudinal_sound_speed_km_per_s": 3.83, "transverse_sound_speed_km_per_s": 1.94, "mean_sound_speed_km_per_s": 2.17, "debye_temperature_K": 249, "minimum_lattice_thermal_conductivity_W_per_m_K": 0.64}, "structure": {"cell": {"a": 7.1, "b": 12.523, "c": 20.531}, "sites": [["Rb", "16f", 0.0342, 0.082, 0.1575], ["Bi", "8d", 0.25, 0.3319, 0], ["W", "8e", 0, 0.25, 0.3371], ["P", "8d", 0.25, 0.073, 0], ["O", "16f", 0.0618, 0.1392, 0.7881], ["O", "16f", 0.0813, 0.15, 0.0099], ["O", "16f", 0.2017, 0.2166, 0.3859], ["O", "16f", 0.2245, 0.0007, 0.5593]], "relaxed_in": "r²SCAN", "starting_structure": "a calculated one from the Materials Project"}, "ground_state": {"method": "r²SCAN", "program": "dft", "energy_above_hull_meV_per_atom": 0, "magnetic_order": "none"}, "notes_on_the_results": {"notes": ["The crystal is so anisotropic that its polycrystal's shear modulus, and what follows from that, is only a rough guide.", "The remaining notes are on the crystal's structure and ground state.", "The ground state's band edges weren't searched for again with spin–orbit coupling, so its gap with that may be too wide.", "Without spin–orbit coupling, a wide gap in r²SCAN of an oxide of Bi is typically within about 10% of the measured edge of absorption."]}, "run_times": {"this_property": ["r²SCAN relaxation in a fixed cell for the elastic constants, 7 runs (52 atoms, 24 k-points): from 28 s (4 steps) to 96 s (8 steps) on 16 vCPUs (Intel Xeon), summing to 8.2 min."]}}